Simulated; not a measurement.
{"formula": "K3Na4Si3(BF4)F18", "space_group": "Imm2", "property": "spin–orbit splittings at the band edges", "method": {"name": "r²SCAN with spin–orbit coupling", "program": "dft", "known_error": "In our tests on 11 semiconductors with no atom heavier than tellurium, r²SCAN's split-off energies were typically 5% under the measured ones (in Carrier and Wei, arXiv:cond-mat/0403409), while its gaps are usually too narrow, and its spin splittings have had only one test against measurement (Sakano et al., arXiv:1205.3005)."}, "notes": ["The bands, and so the gap, were made self-consistent with spin–orbit coupling, with no atom moved.", "The remaining notes are on the crystal's structure and ground state.", "The gap of a halide in r²SCAN is typically 25 to 35% too narrow, by our tests."], "structure": {"cell": {"a": 5.515, "b": 17.056, "c": 9.086}, "sites": [["K", "2a", 0, 0, 0], ["K", "4d", 0, 0.3739, 0.161], ["Na", "4d", 0, 0.1423, 0.3403], ["Na", "4d", 0, 0.33, 0.5934], ["Si", "2b", 0, 0.5, 0.7377], ["Si", "4d", 0, 0.2133, 0.9262], ["B", "2a", 0, 0, 0.6304], ["F", "2b", 0, 0.5, 0.5505], ["F", "2b", 0, 0.5, 0.9209], ["F", "4c", 0.2077, 0, 0.7201], ["F", "4d", 0, 0.0678, 0.5442], ["F", "4d", 0, 0.2026, 0.1137], ["F", "4d", 0, 0.2252, 0.743], ["F", "8e", 0.2164, 0.4289, 0.7318], ["F", "8e", 0.2181, 0.2827, 0.9456], ["F", "8e", 0.2181, 0.1436, 0.9137]], "relaxed_in": "r²SCAN", "starting_structure": "a measured one from the Crystallography Open Database"}, "values": {"r²SCAN_gap_without_the_coupling_eV": 8.23, "r²SCAN_gap_with_the_coupling_eV": 8.23, "valence_top_at": "Γ", "conduction_bottom_at": "Γ", "valence_spin_splitting_meV": 0, "valence_spin_splitting_coefficient_α_eV_Å": "under 0.05", "conduction_spin_splitting_meV": 0, "conduction_spin_splitting_coefficient_α_eV_Å": "under 0.05"}, "ground_state": {"method": "r²SCAN", "program": "dft", "energy_above_hull_meV_per_atom": 0, "magnetic_order": "none"}, "notes_on_the_results": {"notes": ["Without the coupling, neither edge is a threefold level that lies clear of the other bands, so no split-off energy is given.", "Spins at the valence edge: the band's two branches lie within 1 meV of each other. Near Γ they have no splitting that is linear in k, or one with a coefficient under 0.05 eV Å.", "Spins at the conduction edge: the band's two branches lie within 1 meV of each other. Near Γ they have no splitting that is linear in k, or one with a coefficient under 0.05 eV Å."]}, "run_times": {"this_property": ["r²SCAN+SOC single point with band energies (33 atoms, 24 k-points, with a search for the band edges over many further k-points): 2.3 min on 16 vCPUs (AMD EPYC)."]}}